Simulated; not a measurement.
{"material": "Ta₅Si₃ on ZnO(000-1)", "family": "contacts to zinc oxide and gallium oxide", "design": {"semiconductor": "ZnO", "face": "(000-1)", "contact": "Ta5Si3"}, "name": "Ta₅Si₃ on ZnO(000-1)", "semiconductor": "ZnO", "semiconductor_face": "(000-1)", "contact": "Ta5Si3", "contact_structure": "relaxed from COD 1528331", "contact_space_group": "I4/mcm", "spin": "none, so any magnetic order is left out", "terminating_element": null, "segregated_element": null, "method": "Periodic cells of alternating semiconductor and contact, each with two interfaces and its own orientation of the contact, which takes the strain. The learned potential PET-MAD chose each cell's endings and arrangement. Our DFT code then relaxed all but the semiconductor's middle in r²SCAN (PAW, 480 eV). A barrier joins r²SCAN's Fermi level to the bulk's HSE06 band edges through the electrostatic potential in that middle, with spin–orbit coupling in the valence edge. It is the named face's, and the interface energy is the mean of that face's and the opposite one's. The interface energy is against the bulk semiconductor and the strained contact, whose strain energy is the learned potential's, at the chemical potentials given, which are in the middle of any range that is left free, and against the pure element for any added atoms. That with no reservoir has each cell at the potentials that favour it least, of those that the two crystals allow. A relaxation has settled once its forces are under 0.12 eV/Å and the next step promises under 0.03 eV, or once they are under 0.35 eV/Å and two steps have gained under 0.03 eV.", "check_against_measurements": {"summary": "This method failed its comparison with measurements on such contacts. Against published electron barriers of 28 contacts on ZnO and β-Ga₂O₃, it was 0.57 eV off (root mean square), and 0.28 eV too low on average. The difference between two contacts was 0.75 eV off, which is worse than the 0.25 eV of predicting none, as it makes barriers vary with the metal far more than measured ones do. Compounds and interface energies are unchecked. That comparison came before the search was made to favour stoichiometric faces, and a rerun of most of its cases was still worse than predicting none. The calculated gaps of ZnO and β-Ga₂O₃ are only 2.50 and 4.19 eV, against a measured 3.35 (as quoted in Allen's thesis, University of Canterbury, 2008) and 4.88 (as quoted by Mock et al., Physical Review B 96, 245205, 2017), so hole barriers are probably too low. So these values are this method's, and aren't known to be a real contact's.", "properties": {}}, "notes": ["on this polar face the barrier is rough, as the potential's slope in the semiconductor's middle is followed in a straight line to the face", "every interface is clean and at 0 K; the search lets the outer 3 to 4 Å of each crystal mix, which for a reactive metal can take up most or all of the contact, as that may be only 11 Å thick", "the search is short and can miss the lowest arrangement, and the barriers have no image lowering or band bending", "the k-mesh is shifted to leave out the zone's centre, so states at a band's very edge aren't sampled; a negative barrier means that the Fermi level lies in the band, and its size is rough", "VASP supplied the band edges' small steps from the k-mesh to the true extrema, and the spin–orbit shift", "in choosing the cells, any more or less O than a stoichiometric face has was priced at whichever end of the semiconductor's range of chemical potentials favours it least", "the search could add or remove outer atoms, so the element that meets the contact needn't be the one that usually ends this face"], "caution": "Some of these results are doubtful; see the notes after them.", "electron_barrier_eV": -0.06, "hole_barrier_eV": 2.56, "hse06_band_gap_eV": 2.5, "interface_energy_J_per_m2": -0.62, "interface_energy_with_no_reservoir_J_per_m2": 1.56, "values_are": "means over the cells", "cells_without_a_result": 0, "barrier_standard_error_eV": 0.27, "barrier_standard_error_is": "from the 0.27 eV by which such a contact's cells usually scatter", "chemical_potentials_against_the_elements_eV": {"Zn": -1.64, "O": -1.64, "Ta": -0.53, "Si": -0.89}, "cells": [{"contact_face": "(103)", "contact_strains_percent": [-0.8, -2.0], "area_angstrom2": 72.7, "formula": "O82Si22Ta40Zn71", "electron_barrier_eV": -0.06, "hole_barrier_eV": 2.56, "interface_energy_J_per_m2": -0.62, "rough_electron_barrier_at_the_opposite_face_eV": -0.38, "k_mesh": [4, 2, 1], "largest_force_eV_per_angstrom": 0.043, "relaxation_settled": true, "thickest_mixed_layer_angstrom": 1.0, "contact_atoms": 62, "contact_atoms_over_3.6_angstrom_from_the_semiconductors": 36, "structure_from_the_learned_potential": {"lattice_angstrom": [[-3.239, 5.61, 0.0], [-8.097, -8.415, 0.0], [-1.253, 1.343, 38.397]], "species": ["Ta", "Si", "Ta", "Si", "Ta", "Ta", "Si", "Ta", "Ta", "Si", "Ta", "Ta", "O", "Si", "Ta", "O", "O", "O", "Ta", "O", "O", "O", "O", "O", "Zn", "Zn", "Zn", "O", "Zn", "Zn", "Zn", "O", "O", "O", "O", "O", "O", "Zn", "O", "Zn", "Zn", "Zn", "Zn", "Zn", "Zn", "Zn", "O", "O", "Zn", "O", "O", "O", "O", "O", "O", "Zn", "Zn", "Zn", "Zn", "Zn", "Zn", "Zn", "Zn", "Zn", "O", "O", "O", "O", "O", "O", "O", "O", "Zn", "Zn", "Zn", "Zn", "Zn", "Zn", "Zn", "Zn", "O", "O", "O", "O", "O", "O", "O", "O", "Zn", "Zn", "Zn", "Zn", "Zn", "Zn", "Zn", "Zn", "O", "O", "O", "O", "O", "O", "O", "O", "Zn", "Zn", "Zn", "Zn", "Zn", "Zn", "Zn", "Zn", "O", "O", "O", "O", "O", "O", "O", "O", "Zn", "Zn", "Zn", "Zn", "Zn", "Zn", "Zn", "Zn", "O", "O", "O", "O", "O", "O", "O", "O", "Zn", "Zn", "Zn", "Zn", "Zn", "Zn", "Zn", "Zn", "O", "O", "O", "O", "O", "O", "O", "O", "Zn", "Zn", "Zn", "Zn", "Zn", "Zn", "Zn", "O", "O", "O", "O", "O", "O", "O", "O", "Ta", "Ta", "Si", "Si", "O", "Ta", "Ta", "Ta", "Si", "Ta", "Ta", "Ta", "Si", "Si", "Ta", "Ta", "Ta", "Si", "Ta", "Si", "Ta", "Si", "Ta", "Ta", "Ta", "Si", "Ta", "Si", "Ta", "Si", "Ta", "Ta", "Ta", "Si", "Ta", "Si", "Ta", "Si", "Ta", "Ta", "Ta", "Si", "Ta", "Si", "Ta", "Si", "Ta", "Ta"], "cartesian_positions_angstrom": [[-2.035, 3.425, -16.083], [-8.597, -0.655, -16.134], [-3.81, -1.328, -15.61], [-1.162, -1.002, -15.661], [-7.682, -7.306, -15.662], [-4.573, 1.953, -15.092], [-5.917, -2.823, -15.083], [-6.573, -0.402, -14.572], [-8.428, -2.738, -14.45], [-3.863, -3.563, -14.177], [-1.748, 1.034, -13.946], [-6.3, -5.363, -13.823], [-7.766, -6.63, -13.671], [-4.254, 0.083, -13.426], [-2.666, 3.954, -13.408], [-8.124, -1.041, -13.189], [-4.306, 2.737, -13.058], [-9.245, -3.384, -12.758], [-2.53, -1.648, -12.822], [-5.709, -0.326, -12.639], [-3.885, -3.144, -12.523], [-0.84, -0.363, -12.527], [-1.859, 2.461, -12.507], [-6.541, -4.319, -12.28], [-5.213, -3.057, -11.129], [-6.47, -0.039, -10.854], [-8.237, -2.857, -10.97], [-2.919, -1.59, -10.828], [-0.111, 0.063, -10.664], [-1.586, 2.84, -10.572], [-6.52, -5.549, -10.63], [-6.556, -1.958, -10.29], [-9.785, -1.829, -10.212], [-4.786, -4.727, -10.133], [-8.13, -4.607, -10.036], [-3.189, 3.818, -10.018], [-4.878, 0.938, -10.074], [-3.262, 0.346, -10.968], [-1.69, 0.995, -10.007], [-4.822, 2.825, -10.184], [-6.51, -1.904, -8.285], [-4.829, -4.688, -8.164], [-9.707, -1.843, -8.182], [-8.088, -4.636, -8.062], [-3.164, 3.805, -8.011], [-1.625, 0.959, -8.043], [-4.852, 2.801, -7.622], [-3.236, 0.004, -7.465], [-4.871, 0.856, -8.072], [-6.46, -5.594, -7.544], [-4.899, -2.81, -7.562], [-8.104, -2.758, -7.534], [-6.484, -0.062, -7.544], [-11.317, -2.748, -7.494], [-9.696, -5.593, -7.456], [-3.276, -1.863, -7.801], [-8.097, -2.784, -5.54], [-6.495, -0.024, -5.546], [-4.844, 2.794, -5.512], [-6.472, -5.609, -5.544], [-4.902, -2.829, -5.519], [-3.24, 0.017, -5.444], [-9.694, -5.592, -5.468], [0.018, 0.026, -5.498], [-9.705, -1.856, -4.916], [-4.852, -4.681, -4.93], [-3.246, -1.887, -4.971], [-8.076, -4.652, -4.924], [-6.477, -1.87, -4.918], [-4.879, 0.937, -4.938], [-3.249, 3.749, -4.936], [-1.615, 0.943, -4.912], [-9.716, -1.87, -2.929], [-4.858, -4.675, -2.929], [-3.239, -1.87, -2.929], [-8.097, -4.675, -2.929], [-6.478, -1.87, -2.929], [-4.858, 0.935, -2.929], [-3.239, 3.74, -2.929], [-1.619, 0.935, -2.929], [-8.097, -2.805, -2.296], [-6.478, 0.0, -2.296], [-4.858, 2.805, -2.296], [-6.478, -5.61, -2.296], [-4.858, -2.805, -2.296], [-3.239, 0.0, -2.296], [-9.716, -5.61, -2.296], [0.0, 0.0, -2.296], [-8.097, -2.805, -0.316], [-6.478, 0.0, -0.316], [-4.858, 2.805, -0.316], [-6.478, -5.61, -0.316], [-4.858, -2.805, -0.316], [-3.239, 0.0, -0.316], [-9.716, -5.61, -0.316], [0.0, 0.0, -0.316], [-9.716, -1.87, 0.316], [-4.858, -4.675, 0.316], [-3.239, -1.87, 0.316], [-8.097, -4.675, 0.316], [-6.478, -1.87, 0.316], [-4.858, 0.935, 0.316], [-3.239, 3.74, 0.316], [-1.619, 0.935, 0.316], [-9.716, -1.87, 2.296], [-4.858, -4.675, 2.296], [-3.239, -1.87, 2.296], [-8.097, -4.675, 2.296], [-6.478, -1.87, 2.296], [-4.858, 0.935, 2.296], [-3.239, 3.74, 2.296], [-1.619, 0.935, 2.296], [-8.097, -2.805, 2.929], [-6.478, 0.0, 2.929], [-4.858, 2.805, 2.929], [-6.478, -5.61, 2.929], [-4.858, -2.805, 2.929], [-3.239, 0.0, 2.929], [-9.716, -5.61, 2.929], [0.0, 0.0, 2.929], [-8.099, -2.83, 4.885], [-6.452, 0.01, 4.884], [-4.855, 2.819, 4.908], [-6.49, -5.637, 4.879], [-4.844, -2.773, 4.887], [-3.225, -0.005, 4.892], [-9.741, -5.628, 4.91], [-0.022, -0.014, 4.895], [-9.724, -1.896, 5.541], [-4.866, -4.67, 5.455], [-3.235, -1.854, 5.576], [-8.103, -4.7, 5.54], [-6.491, -1.866, 5.515], [-4.832, 0.937, 5.535], [-3.234, 3.75, 5.592], [-1.622, 0.922, 5.622], [-4.878, -4.657, 7.375], [-6.506, -1.84, 7.457], [-9.741, -1.959, 7.479], [-4.772, 1.018, 7.492], [-8.102, -4.74, 7.487], [-3.169, -1.867, 7.557], [-1.653, 0.878, 7.587], [-3.314, 3.743, 7.576], [-6.471, 0.063, 8.014], [-4.876, -2.803, 8.06], [-4.866, 2.8, 8.185], [-6.434, -5.662, 8.08], [-8.082, -2.857, 8.124], [-1.64, 2.786, 8.168], [-8.097, -8.393, 8.32], [-3.279, -0.018, 8.359], [-6.386, 0.375, 9.863], [-4.94, -2.794, 9.947], [-6.272, -5.832, 9.974], [-1.77, 2.828, 10.061], [-7.976, -2.908, 10.054], [-8.069, -8.353, 10.28], [-3.388, 0.012, 10.318], [-6.509, -1.65, 10.488], [-7.951, -4.867, 10.6], [-4.843, -4.622, 10.724], [-1.717, 0.954, 10.896], [-9.458, -1.953, 10.912], [-2.806, 4.015, 11.13], [-3.925, -1.739, 11.265], [-5.041, 0.694, 11.292], [-5.827, -0.938, 12.268], [-7.852, -5.191, 12.528], [-5.163, -4.953, 12.547], [-1.895, 1.402, 12.642], [-4.773, 3.446, 12.872], [-3.504, -2.75, 12.968], [-8.762, -1.965, 12.953], [-2.625, 3.904, 13.099], [-7.969, -7.595, 13.675], [-4.218, 1.594, 13.812], [-6.09, -3.083, 14.173], [-1.89, -0.656, 14.415], [-4.518, -0.929, 14.486], [-8.543, -4.073, 14.618], [-6.883, 0.224, 14.693], [-6.634, -5.84, 15.098], [-1.424, 2.112, 15.444], [-8.04, -1.949, 15.522], [-3.199, -2.655, 15.948], [-3.8, 3.208, 15.961], [-10.399, -3.007, 15.999], [-5.271, -4.132, 16.399], [-3.994, 0.609, 16.469], [-5.864, -1.7, 16.851], [-7.729, -3.97, 17.174], [-6.442, 0.727, 17.281], [-1.387, -0.355, 17.548], [-7.932, -6.611, 17.601], [-8.518, -0.736, 17.761], [-3.692, -1.403, 18.139], [-2.212, 2.932, 18.08], [-5.115, 2.474, 18.552], [-4.77, -3.591, 18.954], [-3.292, 0.76, 18.984], [-9.809, -2.732, 19.204], [-7.158, -2.446, 19.369], [-5.59, -0.283, 19.531], [-3.786, 4.216, 19.783], [-7.356, -5.086, 19.778], [-1.12, 1.034, 20.194], [-2.979, -1.252, 20.661], [-9.808, -4.928, 20.594], [-7.933, -0.435, 20.98], [-6.413, 1.724, 21.172], [-3.782, 2.011, 21.208], [-7.023, -7.105, 21.413], [-5.554, -2.717, 21.55], [-8.448, -3.191, 21.859]]}, "structure_relaxed_in_r2scan": {"lattice_angstrom": [[-3.239, 5.61, 0.0], [-8.097, -8.415, 0.0], [-1.351, 1.364, 38.469]], "species": ["Ta", "Si", "Ta", "Si", "Ta", "Ta", "Si", "Ta", "Ta", "Si", "Ta", "Ta", "O", "Si", "Ta", "O", "O", "O", "Ta", "O", "O", "O", "O", "O", "Zn", "Zn", "Zn", "O", "Zn", "Zn", "Zn", "O", "O", "O", "O", "O", "O", "Zn", "O", "Zn", "Zn", "Zn", "Zn", "Zn", "Zn", "Zn", "O", "O", "Zn", "O", "O", "O", "O", "O", "O", "Zn", "Zn", "Zn", "Zn", "Zn", "Zn", "Zn", "Zn", "Zn", "O", "O", "O", "O", "O", "O", "O", "O", "Zn", "Zn", "Zn", "Zn", "Zn", "Zn", "Zn", "Zn", "O", "O", "O", "O", "O", "O", "O", "O", "Zn", "Zn", "Zn", "Zn", "Zn", "Zn", "Zn", "Zn", "O", "O", "O", "O", "O", "O", "O", "O", "Zn", "Zn", "Zn", "Zn", "Zn", "Zn", "Zn", "Zn", "O", "O", "O", "O", "O", "O", "O", "O", "Zn", "Zn", "Zn", "Zn", "Zn", "Zn", "Zn", "Zn", "O", "O", "O", "O", "O", "O", "O", "O", "Zn", "Zn", "Zn", "Zn", "Zn", "Zn", "Zn", "Zn", "O", "O", "O", "O", "O", "O", "O", "O", "Zn", "Zn", "Zn", "Zn", "Zn", "Zn", "Zn", "O", "O", "O", "O", "O", "O", "O", "O", "Ta", "Ta", "Si", "Si", "O", "Ta", "Ta", "Ta", "Si", "Ta", "Ta", "Ta", "Si", "Si", "Ta", "Ta", "Ta", "Si", "Ta", "Si", "Ta", "Si", "Ta", "Ta", "Ta", "Si", "Ta", "Si", "Ta", "Si", "Ta", "Ta", "Ta", "Si", "Ta", "Si", "Ta", "Si", "Ta", "Ta", "Ta", "Si", "Ta", "Si", "Ta", "Si", "Ta", "Ta"], "cartesian_positions_angstrom": [[-1.954, 3.417, -16.097], [-8.494, -0.645, -16.157], [-3.694, -1.352, -15.58], [-1.073, -0.997, -15.752], [-7.592, -7.312, -15.702], [-4.582, 1.952, -15.099], [-5.844, -2.858, -15.1], [-6.543, -0.419, -14.533], [-8.361, -2.712, -14.461], [-3.849, -3.601, -14.121], [-1.744, 1.02, -14.002], [-6.2, -5.401, -13.892], [-7.777, -6.656, -13.759], [-4.223, 0.083, -13.455], [-2.607, 3.971, -13.431], [-8.078, -1.065, -13.167], [-4.285, 2.824, -13.109], [-9.234, -3.341, -12.754], [-2.54, -1.646, -12.764], [-5.616, -0.422, -12.617], [-3.819, -3.193, -12.46], [-0.827, -0.351, -12.574], [-1.841, 2.469, -12.548], [-6.545, -4.394, -12.306], [-5.274, -3.116, -11.188], [-6.483, -0.05, -10.905], [-8.264, -2.845, -11.001], [-2.9, -1.556, -10.786], [-0.139, 0.06, -10.716], [-1.592, 2.852, -10.617], [-6.552, -5.571, -10.687], [-6.575, -1.982, -10.312], [-9.816, -1.834, -10.213], [-4.803, -4.766, -10.148], [-8.146, -4.598, -10.045], [-3.197, 3.822, -10.025], [-4.902, 0.939, -10.074], [-3.282, 0.385, -10.99], [-1.696, 1.015, -10.023], [-4.843, 2.829, -10.129], [-6.521, -1.919, -8.322], [-4.835, -4.705, -8.198], [-9.719, -1.841, -8.207], [-8.097, -4.636, -8.088], [-3.161, 3.814, -8.031], [-1.631, 0.96, -8.072], [-4.864, 2.801, -7.634], [-3.239, -0.003, -7.47], [-4.884, 0.834, -8.09], [-6.472, -5.595, -7.539], [-4.903, -2.822, -7.575], [-8.119, -2.759, -7.533], [-6.495, -0.082, -7.542], [-11.328, -2.745, -7.485], [-9.704, -5.596, -7.45], [-3.292, -1.862, -7.861], [-8.101, -2.782, -5.553], [-6.499, -0.028, -5.554], [-4.851, 2.795, -5.538], [-6.477, -5.607, -5.554], [-4.904, -2.83, -5.544], [-3.242, 0.013, -5.46], [-9.701, -5.592, -5.476], [0.012, 0.026, -5.504], [-9.71, -1.855, -4.905], [-4.856, -4.682, -4.921], [-3.251, -1.891, -4.956], [-8.081, -4.652, -4.913], [-6.479, -1.876, -4.907], [-4.882, 0.938, -4.931], [-3.258, 3.747, -4.925], [-1.621, 0.942, -4.9], [-9.716, -1.87, -2.929], [-4.858, -4.675, -2.929], [-3.239, -1.87, -2.929], [-8.097, -4.675, -2.929], [-6.478, -1.87, -2.929], [-4.858, 0.935, -2.929], [-3.239, 3.74, -2.929], [-1.619, 0.935, -2.929], [-8.097, -2.805, -2.296], [-6.478, 0.0, -2.296], [-4.858, 2.805, -2.296], [-6.478, -5.61, -2.296], [-4.858, -2.805, -2.296], [-3.239, 0.0, -2.296], [-9.716, -5.61, -2.296], [0.0, 0.0, -2.296], [-8.097, -2.805, -0.316], [-6.478, 0.0, -0.316], [-4.858, 2.805, -0.316], [-6.478, -5.61, -0.316], [-4.858, -2.805, -0.316], [-3.239, 0.0, -0.316], [-9.716, -5.61, -0.316], [0.0, 0.0, -0.316], [-9.716, -1.87, 0.316], [-4.858, -4.675, 0.316], [-3.239, -1.87, 0.316], [-8.097, -4.675, 0.316], [-6.478, -1.87, 0.316], [-4.858, 0.935, 0.316], [-3.239, 3.74, 0.316], [-1.619, 0.935, 0.316], [-9.716, -1.87, 2.296], [-4.858, -4.675, 2.296], [-3.239, -1.87, 2.296], [-8.097, -4.675, 2.296], [-6.478, -1.87, 2.296], [-4.858, 0.935, 2.296], [-3.239, 3.74, 2.296], [-1.619, 0.935, 2.296], [-8.097, -2.805, 2.929], [-6.478, 0.0, 2.929], [-4.858, 2.805, 2.929], [-6.478, -5.61, 2.929], [-4.858, -2.805, 2.929], [-3.239, 0.0, 2.929], [-9.716, -5.61, 2.929], [0.0, 0.0, 2.929], [-8.097, -2.829, 4.895], [-6.449, 0.009, 4.894], [-4.852, 2.821, 4.92], [-6.485, -5.636, 4.888], [-4.844, -2.773, 4.894], [-3.217, -0.002, 4.899], [-9.738, -5.628, 4.92], [-0.019, -0.008, 4.904], [-9.721, -1.894, 5.538], [-4.862, -4.669, 5.45], [-3.235, -1.853, 5.567], [-8.099, -4.7, 5.537], [-6.488, -1.868, 5.514], [-4.827, 0.937, 5.523], [-3.23, 3.753, 5.58], [-1.618, 0.924, 5.625], [-4.866, -4.652, 7.381], [-6.497, -1.844, 7.471], [-9.73, -1.955, 7.49], [-4.76, 1.009, 7.493], [-8.094, -4.738, 7.496], [-3.171, -1.86, 7.564], [-1.648, 0.883, 7.608], [-3.303, 3.754, 7.579], [-6.46, 0.062, 8.001], [-4.867, -2.804, 8.064], [-4.858, 2.801, 8.147], [-6.425, -5.659, 8.078], [-8.078, -2.858, 8.12], [-1.638, 2.794, 8.166], [-8.09, -8.391, 8.313], [-3.271, -0.019, 8.365], [-6.377, 0.34, 9.862], [-4.94, -2.798, 9.963], [-6.254, -5.79, 9.982], [-1.755, 2.848, 10.07], [-8.003, -2.898, 10.071], [-8.049, -8.331, 10.293], [-3.38, 0.017, 10.344], [-6.51, -1.673, 10.468], [-7.946, -4.839, 10.587], [-4.814, -4.617, 10.728], [-1.699, 0.973, 10.889], [-9.473, -1.918, 10.875], [-2.753, 4.051, 11.149], [-3.95, -1.739, 11.291], [-5.044, 0.676, 11.292], [-5.826, -0.958, 12.264], [-7.834, -5.224, 12.519], [-5.142, -4.936, 12.543], [-1.882, 1.424, 12.628], [-4.741, 3.447, 12.892], [-3.474, -2.732, 12.989], [-8.769, -1.899, 12.971], [-2.653, 3.899, 13.139], [-7.979, -7.587, 13.683], [-4.179, 1.575, 13.816], [-6.082, -3.091, 14.198], [-1.916, -0.64, 14.399], [-4.537, -0.948, 14.528], [-8.565, -4.07, 14.596], [-6.886, 0.208, 14.714], [-6.664, -5.847, 15.148], [-1.425, 2.099, 15.484], [-8.045, -1.958, 15.526], [-3.209, -2.662, 15.979], [-3.809, 3.23, 15.957], [-10.396, -3.0, 16.021], [-5.289, -4.126, 16.417], [-3.999, 0.624, 16.496], [-5.878, -1.695, 16.883], [-7.748, -3.977, 17.184], [-6.455, 0.736, 17.3], [-1.395, -0.35, 17.582], [-7.947, -6.606, 17.642], [-8.53, -0.733, 17.772], [-3.708, -1.4, 18.165], [-2.243, 2.946, 18.117], [-5.122, 2.481, 18.57], [-4.784, -3.598, 18.992], [-3.305, 0.76, 19.022], [-9.84, -2.711, 19.233], [-7.174, -2.441, 19.378], [-5.613, -0.281, 19.531], [-3.811, 4.233, 19.822], [-7.39, -5.084, 19.814], [-1.141, 1.051, 20.247], [-2.994, -1.271, 20.69], [-9.836, -4.902, 20.642], [-7.96, -0.443, 21.012], [-6.435, 1.706, 21.236], [-3.82, 2.034, 21.222], [-7.032, -7.096, 21.466], [-5.565, -2.688, 21.552], [-8.435, -3.17, 21.858]]}}], "notes_on_the_results": {"notes": ["in cell 1 the two interfaces together hold much more O than the semiconductor's formula gives, as the search could add and remove atoms; a real contact with less O to draw on could have another barrier", "at electron barriers under 0.37 eV the Fermi level is inside r²SCAN's own conduction band, whose electrons may hold the barrier up", "a negative interface energy may mean that the two crystals gain by reacting, or may come from where a free chemical potential was put in its range. The barrier is that of the arrangements found, and another search could give a different one", "the search could add or remove atoms at the chemical potentials given, as if from a reservoir, and the interface energy includes what that gained; had the two crystals been their only source, with pure elements left over, the same cells would give 1.56 J/m², or less if those elements reacted in turn"]}, "run_times": ["structure search with the learned potential PET-MAD, 2 runs (196 to 215 atoms): 1,006 to 1,210 s each on 16 vCPUs (AMD EPYC).", "r²SCAN relaxation in our DFT code (215 atoms): 502 s on 16 vCPUs (Intel Xeon).", "r²SCAN single point in our DFT code (215 atoms): 1,199 s on 16 vCPUs (Intel Xeon)."]}